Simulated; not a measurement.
{"formula": "Ac2Ni2I", "space_group": "P-6m2", "property": "plasma frequency and Fermi velocity", "method": {"name": "r²SCAN+rVV10", "program": "The DFT code and BoltzTraP2 26.3.1", "known_error": "In our tests on 28 metals, its plasma frequencies missed the measured ones by 13% in the median and were mostly too high, most of all in the magnets Fe and FeSn, at 1.7 and 2.6 times the measured."}, "notes": ["BoltzTraP2 interpolated the bands from 15141 irreducible k-points. The sums over the Fermi surface are at 300 K, without spin–orbit coupling. The plasma frequency is Drude's, unscreened. All electrons are taken to have one mean free path λ, which isn't calculated. Correlations that make electrons heavier are left out."], "structure": {"cell": {"a": 4.181, "c": 9.251}, "sites": [["Ac", "2g", 0, 0, 0.2076], ["Ni", "1c", "1/3", "2/3", 0], ["Ni", "1e", "2/3", "1/3", 0], ["I", "1d", "1/3", "2/3", 0.5]], "relaxed_in": "r²SCAN+rVV10", "starting_structure": "a calculated one, made by putting other elements into a structure from the Materials Project or the Crystallography Open Database and relaxing it with the learned potential PET-OMat"}, "values": {"plasma_frequency_eV": 2.5, "rms_fermi_velocity_1e5_m_per_s": 2.93, "resistivity_times_mean_free_path_1e-16_ohm_m2": 24.3, "lowest_plasma_frequency_eV": 1.4, "highest_plasma_frequency_eV": 2.9, "resistivity_times_mean_free_path_along_best_axis_1e-16_ohm_m2": 18.7, "resistivity_times_mean_free_path_along_worst_axis_1e-16_ohm_m2": 61.1}, "ground_state": {"method": "r²SCAN+rVV10", "program": "dft", "energy_above_hull_meV_per_atom": 0, "magnetic_order": "none"}, "notes_on_the_results": {"notes": ["The plasma frequency is 2.90 eV in the ab plane and 1.40 along c, with a root mean square of 2.50. On their own k-mesh, these sums have 0.78 states per eV and atom at the Fermi level.", "The resistivity times λ is 18.7 × 10⁻¹⁶ Ω m² in the ab plane and 61.1 along c, with a harmonic mean of 24.3."]}, "run_times": {"this_property": ["r²SCAN+rVV10 single point with band energies, 2 runs (5 atoms, 500 k-points): 73 s (bands at 120 k-points) and 92 s (bands at 48 k-points) on 4 vCPUs (Intel Xeon).", "r²SCAN+rVV10 single point with band energies, 19 runs (5 atoms, 500 k-points): from 14 s (bands at 320 k-points) to 4.5 min (bands at 2,163 k-points) on 16 vCPUs, summing to 34 min.", "BoltzTraP2, band interpolation and Boltzmann transport, 5 runs (5 atoms, 3 bands): from 3 s (48 irreducible k-points) to 35 s (2,024 irreducible k-points) on 4 vCPUs, summing to 52 s.", "BoltzTraP2, band interpolation and Boltzmann transport, 2 runs (5 atoms, 3 bands): 3.2 min (5,445 irreducible k-points) and 27 min (15,141 irreducible k-points) on 32 vCPUs.", "Together these used 26 vCPU-hours."]}}